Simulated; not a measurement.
{"formula": "MgZnGa", "space_group": "P-6m2", "property": "orbital make-up of the electronic states", "method": {"name": "r²SCAN, with Löwdin's projections of the states", "program": "our DFT code", "known_error": "In our tests on 61 crystals, our DFT code and VASP agreed within 0.05 eV on a centre and 1 point on a share nine times in ten, but another choice of orbitals often changes a share by 10 to 60% of itself, and typically moves a centre by 0.1 eV, or by 0.3 for an early metal's d and 0.7 for a metal's p."}, "notes": ["Our DFT code projects the states on free atoms' orbitals, made orthogonal by Löwdin's method, and our own script averages over energy, so counts and shares are approximate.", "A shell's centre is the mean energy of the middle 80% of its filled states, over all its element's atoms, and its marks are the means around their 10% and 90% points. Its count includes its share of the bonds, so a formally empty shell has one too.", "In our tests against measurement (in arXiv:1505.05245 and arXiv:2007.11150), r²SCAN put the d states of Zn and Cd 1.6 to 3.2 eV too high.", "Energies are from the Fermi level, and states are counted down to −17 eV. A shell may have gaps between its marks, so its centre is a mean and needn't be a level. Weight in a distant band can pull a mark far out, and the centre too.", "Densities of states are of both spins, and are converged to about 5%, except beside narrow peaks and in dips. Those at the Fermi level are averaged over about 0.1 eV, so beside a steep edge they take in its tail."], "caution": "Some of these results are doubtful; see the notes after them.", "structure": {"cell": {"a": 4.301, "c": 3.266}, "sites": [["Mg", "1a", 0, 0, 0], ["Zn", "1d", "1/3", "2/3", 0.5], ["Ga", "1f", "2/3", "1/3", 0.5]], "relaxed_in": "r²SCAN", "starting_structure": "a calculated one from the Alexandria database"}, "values": {"filled_shells": {"Zn 3d": {"electrons_per_atom": 10.0, "centre_eV": -7.92, "lower_mark_eV": -8.2, "upper_mark_eV": -7.6}, "Ga 4s": {"electrons_per_atom": 1.6, "centre_eV": -6.75, "lower_mark_eV": -9.5, "upper_mark_eV": -2.3}, "Ga 4p": {"electrons_per_atom": 3.4, "centre_eV": -3.21, "lower_mark_eV": -7.2, "upper_mark_eV": -0.7}}, "states_at_the_fermi_level_per_eV_per_atom": 0.28, "mean_states_per_eV_per_atom_in_ranges_from_the_fermi_level": {"−1.5 to 0 eV": 0.29, "−0.3 to 0 eV": 0.28, "0 to 0.3 eV": 0.29, "0 to 1.5 eV": 0.29}, "shares_at_the_fermi_level_percent": {"Ga 4p": 46, "Ga 4s": 8, "Zn 3d": 1, "the rest": 45}, "states_at_the_fermi_level_per_eV_per_atom_of_its_element": {"Zn 3d": 0.011, "Ga 4s": 0.064, "Ga 4p": 0.39}}, "ground_state": {"method": "r²SCAN", "program": "our DFT code", "energy_above_hull_meV_per_atom": 46, "magnetic_order": "none"}, "notes_on_the_results": {"notes": ["Within 1.5 eV of the Fermi level the density of states, per eV and atom and averaged over about 0.1 eV, is highest (0.34) at the upper end of that range. Within 1.5 eV of the Fermi level it is lowest (0.27) at −0.30 eV.", "The rest of the states lies in shells that aren't named, such as most elements' outer s, or in no orbital, as between the atoms. At the Fermi level it is so large that the named shells are a poor description. Most metals' empty p shells aren't projected on, so their neighbours' counts and shares take in part of that weight.", "The remaining notes are on the crystal's structure and ground state.", "Another structure of this formula, one from Alexandria in space group C2/m, lies 7 meV per atom below the crystal."]}, "run_times": {"this_property": ["Our DFT code, r²SCAN single point with density of states (3 atoms, 1,100 k-points, 6,480-point k-mesh for the density of states): 10 s on 4 vCPUs (AMD EPYC)."]}}